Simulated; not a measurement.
{"material": "amorphous Sr₀.₈Al₀.₂O₀.₆₇N₀.₂₉ on GaAs", "family": "amorphous insulators on silicon, germanium and other cubic channels", "design": {"channel": "GaAs", "host": "Sr", "guest": "Al", "share": 0.2, "nitrogen": 0.3}, "what": "one periodic stack of amorphous Sr₀.₈Al₀.₂O₀.₆₇N₀.₂₉ and GaAs(001), with two interfaces", "formula": "Al14Ga48Sr56As40N24O53", "method": "A stack is periodic, with two abrupt interfaces on GaAs(001), and has no native oxide, interlayer, hydrogen or fixed charge. Both of the channel's faces end in Ga. The insulator has just enough extra anions to take the electrons of the faces' cut bonds. The insulator was melted and quenched between the faces by the learned potential PET-MAD, with every mass set to 25 u, under restraints that keep the channel whole, its back bonds free of anions, the anions apart and the film unpolarised. Then r²SCAN relaxed it for up to about eight steps at one k-point, with the channel's inner planes held, and lined up the two sides by the potentials at their atoms. The insulator's edges are medians over 5 cells of the glass alone, which PET-MAD quenched and r²SCAN relaxed. They are from PBE0 with 1/ε∞ of exact exchange, in one snapshot of PET-MAD's zero-point and 300 K vibrations. The channel's edges are HSE06's at r²SCAN's lattice, with the valence edge raised as spin–orbit coupling raises r²SCAN's. The code is our DFT code, but for the channel's lattice and spin–orbit shift and the glass's ε∞, which are VASP's.", "check_against_measurements": {"summary": "This method failed its check, against internal photoemission from one group on 12 channels and photoemission from seven groups on silicon. Between channels, a change in the insulator's conduction edge over the channel's valence edge was 0.68 eV off (root mean square), where 0.5 was allowed and predicting no change gives 0.70. A change of insulator was 0.69 eV off for electrons, against 0.64, and 0.87 for holes, against 0.92. Without silica, both were about twice as far off as predicting no change. Against internal photoemission, the conduction edges of insulators other than silica lay 0.5 eV too low on silicon, on average, and 0.5 eV too high on germanium. Barriers for holes were 0.7 eV too high on average, and Al₂O₃'s and HfO₂'s on silicon 0.9 to 2.3 eV too high. Nine of the alloy channels weren't compared, SiGe among them. The channel's gap, which the barrier for electrons subtracts, is unchecked, as are the density, the permittivity and the bonds.", "properties": {}}, "caveats": ["The potential feels no long-range field, and it sets where the ions near the interface end up, and so the interface's dipole. Melting eight pairs again in r²SCAN moved their mean barriers by up to 0.7 eV, and the standard errors leave that out.", "A stack has a gap if r²SCAN gives it over 0.3 eV at its one k-point. The others are averaged in, and the mean is unsound if they are the majority.", "By our own rule, a cell is partly crystallised if its cations' strongest Bragg peak is over half a perfect crystal's. Glassy ones have 0.15 to 0.4 of it, and some lie between.", "The hybrid's gaps of these glasses can miss those of real films by about 2 eV either way. Silica's is 9.9 eV against a measured 8.9 (Afanas'ev and Stesmans, 2000)."], "this_stack": {"electron_barrier_ev": null, "hole_barrier_ev": null, "r2scan_gap_at_one_k_point_ev": 0.073}, "mean_of_all_stacks": {"electron_barrier_ev": null, "hole_barrier_ev": null, "percent_with_a_gap": 10.0}, "partly_crystallised": false, "strongest_bragg_peak_of_the_cations": 0.198, "mean_atom_of_the_channel_faces": {"bonds_to_insulator_anions": 1.562, "bonds_to_insulator_cations": 0.125, "bonds_along_the_face": 0.25, "share_with_under_four_bonds": 0.188}, "largest_force_left_ev_angstrom": 0.473, "quench_ps": 14.1, "structure_from_learned_potential": {"lattice_angstrom": [[11.336, 0.0, 0.0], [0.0, 11.336, 0.0], [0.0, 0.0, 37.506]], "sites_fractional": [["Ga", 0.9438, 0.9589, 0.373], ["Ga", 0.2877, 0.3005, 0.3813], ["Ga", 0.0404, 0.5342, 0.3689], ["Ga", 0.2268, 0.7347, 0.3807], ["Ga", 0.5548, 0.0128, 0.3816], ["Ga", 0.7426, 0.244, 0.3796], ["Ga", 0.4476, 0.4563, 0.3865], ["Ga", 0.7995, 0.7855, 0.3775], ["As", 0.1308, 0.3686, 0.3401], ["As", 0.3817, 0.1249, 0.3458], ["As", 0.12, 0.8761, 0.3406], ["As", 0.3717, 0.6222, 0.3426], ["As", 0.6173, 0.3803, 0.3439], ["As", 0.8739, 0.129, 0.3393], ["As", 0.6353, 0.8704, 0.3388], ["As", 0.8753, 0.6245, 0.3388], ["Ga", 0.0007, 0.2478, 0.302], ["Ga", 0.2539, 0.004, 0.3047], ["Ga", 0.0013, 0.7509, 0.3014], ["Ga", 0.2524, 0.5016, 0.3024], ["Ga", 0.5006, 0.2499, 0.3049], ["Ga", 0.7515, 0.0033, 0.3015], ["Ga", 0.4969, 0.7468, 0.3033], ["Ga", 0.7436, 0.4961, 0.3035], ["As", 0.125, 0.125, 0.2645], ["As", 0.375, 0.375, 0.2645], ["As", 0.125, 0.625, 0.2645], ["As", 0.375, 0.875, 0.2645], ["As", 0.625, 0.125, 0.2645], ["As", 0.875, 0.375, 0.2645], ["As", 0.625, 0.625, 0.2645], ["As", 0.875, 0.875, 0.2645], ["Ga", 0.0, 0.0, 0.2267], ["Ga", 0.25, 0.25, 0.2267], ["Ga", 0.0, 0.5, 0.2267], ["Ga", 0.25, 0.75, 0.2267], ["Ga", 0.5, 0.0, 0.2267], ["Ga", 0.75, 0.25, 0.2267], ["Ga", 0.5, 0.5, 0.2267], ["Ga", 0.75, 0.75, 0.2267], ["As", 0.125, 0.375, 0.1889], ["As", 0.375, 0.125, 0.1889], ["As", 0.125, 0.875, 0.1889], ["As", 0.375, 0.625, 0.1889], ["As", 0.625, 0.375, 0.1889], ["As", 0.875, 0.125, 0.1889], ["As", 0.625, 0.875, 0.1889], ["As", 0.875, 0.625, 0.1889], ["Ga", 0.0, 0.25, 0.1511], ["Ga", 0.25, 0.0, 0.1511], ["Ga", 0.0, 0.75, 0.1511], ["Ga", 0.25, 0.5, 0.1511], ["Ga", 0.5, 0.25, 0.1511], ["Ga", 0.75, 0.0, 0.1511], ["Ga", 0.5, 0.75, 0.1511], ["Ga", 0.75, 0.5, 0.1511], ["As", 0.125, 0.125, 0.1133], ["As", 0.375, 0.375, 0.1133], ["As", 0.125, 0.625, 0.1133], ["As", 0.375, 0.875, 0.1133], ["As", 0.625, 0.125, 0.1133], ["As", 0.875, 0.375, 0.1133], ["As", 0.625, 0.625, 0.1133], ["As", 0.875, 0.875, 0.1133], ["Ga", 0.0005, 0.0036, 0.0755], ["Ga", 0.2494, 0.2479, 0.075], ["Ga", 0.0047, 0.498, 0.0761], ["Ga", 0.2486, 0.7536, 0.0763], ["Ga", 0.4992, 0.9988, 0.0737], ["Ga", 0.7458, 0.2528, 0.0746], ["Ga", 0.5043, 0.4982, 0.0753], ["Ga", 0.7496, 0.7494, 0.0756], ["As", 0.1144, 0.3657, 0.0353], ["As", 0.3819, 0.1387, 0.0335], ["As", 0.1239, 0.8802, 0.0356], ["As", 0.3832, 0.6359, 0.0385], ["As", 0.628, 0.3785, 0.0329], ["As", 0.8777, 0.134, 0.0363], ["As", 0.6184, 0.8583, 0.0344], ["As", 0.8913, 0.6346, 0.0394], ["Ga", 0.9668, 0.2719, 0.9903], ["Ga", 0.2463, 0.0155, 0.9994], ["Ga", 0.9789, 0.7704, 0.9954], ["Ga", 0.2787, 0.4748, 0.0136], ["Ga", 0.4723, 0.3013, 0.9907], ["Ga", 0.7654, 0.9826, 0.0064], ["Ga", 0.5513, 0.6873, 0.9904], ["Ga", 0.7768, 0.5068, 0.003], ["N", 0.4481, 0.0316, 0.8143], ["Sr", 0.6807, 0.2727, 0.6598], ["N", 0.6065, 0.014, 0.6254], ["Sr", 0.9351, 0.4559, 0.5017], ["N", 0.0146, 0.5724, 0.6743], ["O", 0.9997, 0.204, 0.5766], ["O", 0.1604, 0.2459, 0.8029], ["O", 0.3874, 0.0663, 0.5474], ["O", 0.6974, 0.617, 0.9751], ["N", 0.5838, 0.2276, 0.8724], ["Al", 0.2726, 0.0032, 0.5201], ["O", 0.9888, 0.0421, 0.7931], ["Al", 0.4746, 0.287, 0.9028], ["O", 0.2293, 0.2369, 0.4239], ["Sr", 0.9875, 0.1748, 0.8732], ["O", 0.99, 0.4843, 0.7736], ["N", 0.5139, 0.9434, 0.426], ["O", 0.9705, 0.7716, 0.4954], ["Sr", 0.952, 0.897, 0.8467], ["O", 0.693, 0.0359, 0.9661], ["Sr", 0.1774, 0.8027, 0.7909], ["Sr", 0.3516, 0.3192, 0.6725], ["Sr", 0.8927, 0.2886, 0.7653], ["Sr", 0.7287, 0.8758, 0.9283], ["Sr", 0.4715, 0.1716, 0.436], ["Al", 0.2463, 0.4674, 0.5388], ["Sr", 0.0598, 0.0344, 0.6217], ["Sr", 0.0954, 0.7507, 0.701], ["O", 0.1512, 0.1051, 0.5277], ["Sr", 0.7821, 0.7046, 0.5111], ["Sr", 0.1621, 0.4896, 0.7338], ["O", 0.0861, 0.2497, 0.7277], ["N", 0.2846, 0.8072, 0.4219], ["O", 0.2857, 0.5442, 0.6713], ["O", 0.9771, 0.8952, 0.5775], ["N", 0.9349, 0.2277, 0.4955], ["Sr", 0.7154, 0.2212, 0.5027], ["O", 0.729, 0.5064, 0.4899], ["O", 0.5502, 0.9491, 0.902], ["Sr", 0.6367, 0.0262, 0.8495], ["N", 0.2289, 0.0584, 0.7641], ["N", 0.3141, 0.0203, 0.4732], ["N", 0.2764, 0.6023, 0.5167], ["N", 0.6098, 0.9572, 0.5959], ["Sr", 0.5328, 0.7335, 0.4075], ["O", 0.9918, 0.0007, 0.4204], ["Sr", 0.5498, 0.9313, 0.5281], ["Al", 0.3921, 0.5304, 0.9399], ["Sr", 0.2638, 0.7551, 0.9643], ["N", 0.6567, 0.1279, 0.4024], ["O", 0.6061, 0.6221, 0.7346], ["Sr", 0.4346, 0.0209, 0.6801], ["Sr", 0.6453, 0.5575, 0.917], ["O", 0.9019, 0.2934, 0.8306], ["Sr", 0.9629, 0.3261, 0.675], ["N", 0.4705, 0.6716, 0.9484], ["O", 0.2489, 0.5682, 0.9261], ["O", 0.3643, 0.3809, 0.5533], ["Sr", 0.6239, 0.1074, 0.7522], ["O", 0.1418, 0.026, 0.8482], ["Sr", 0.3417, 0.0266, 0.8785], ["Sr", 0.5911, 0.7892, 0.7772], ["Sr", 0.2093, 0.019, 0.4127], ["Sr", 0.9338, 0.7352, 0.6199], ["N", 0.2913, 0.1002, 0.6331], ["N", 0.1211, 0.3737, 0.5324], ["O", 0.8899, 0.5861, 0.5561], ["Sr", 0.7128, 0.3605, 0.8429], ["O", 0.8102, 0.4328, 0.6326], ["Sr", 0.2148, 0.2479, 0.5906], ["Al", 0.3634, 0.7352, 0.5248], ["Al", 0.3806, 0.999, 0.7721], ["O", 0.0482, 0.7567, 0.9509], ["Sr", 0.3536, 0.9181, 0.598], ["Al", 0.0435, 0.2276, 0.5311], ["N", 0.2543, 0.9826, 0.9518], ["O", 0.5316, 0.2043, 0.7001], ["O", 0.7404, 0.9864, 0.5065], ["Sr", 0.0788, 0.6372, 0.899], ["Sr", 0.7196, 0.1976, 0.9275], ["N", 0.3593, 0.4126, 0.9753], ["Sr", 0.0001, 0.7761, 0.4345], ["Sr", 0.9938, 0.2201, 0.4324], ["N", 0.1189, 0.6177, 0.4023], ["O", 0.3308, 0.2432, 0.888], ["O", 0.7723, 0.3669, 0.7118], ["O", 0.1409, 0.3742, 0.6376], ["Sr", 0.9596, 0.9761, 0.5169], ["O", 0.8717, 0.8852, 0.981], ["O", 0.237, 0.6845, 0.7457], ["O", 0.8703, 0.1371, 0.6489], ["O", 0.9885, 0.8383, 0.7532], ["Sr", 0.6816, 0.4655, 0.5874], ["Sr", 0.4891, 0.2266, 0.5815], ["Al", 0.5989, 0.8251, 0.6305], ["O", 0.4741, 0.4451, 0.9083], ["O", 0.2613, 0.8553, 0.5371], ["Sr", 0.3905, 0.5925, 0.6136], ["Al", 0.1473, 0.5298, 0.6484], ["Sr", 0.8049, 0.9603, 0.6772], ["Sr", 0.2822, 0.6054, 0.4495], ["O", 0.4373, 0.7827, 0.4848], ["Al", 0.8813, 0.9459, 0.7717], ["N", 0.7797, 0.8709, 0.8018], ["Sr", 0.4857, 0.0164, 0.9584], ["Al", 0.1342, 0.0885, 0.8052], ["Al", 0.2109, 0.2286, 0.7567], ["O", 0.836, 0.3349, 0.4099], ["Sr", 0.8085, 0.1124, 0.5876], ["O", 0.8851, 0.4189, 0.9748], ["O", 0.6867, 0.2654, 0.5654], ["Sr", 0.7247, 0.5096, 0.4246], ["Sr", 0.9013, 0.6686, 0.7862], ["Sr", 0.0557, 0.038, 0.7199], ["O", 0.831, 0.0399, 0.7367], ["N", 0.7631, 0.7368, 0.424], ["N", 0.4919, 0.5242, 0.4292], ["O", 0.4751, 0.7347, 0.5575], ["Sr", 0.0891, 0.7158, 0.5471], ["O", 0.3185, 0.3316, 0.7445], ["O", 0.0303, 0.4343, 0.8982], ["O", 0.0021, 0.8986, 0.6665], ["N", 0.4663, 0.9197, 0.7391], ["O", 0.7831, 0.3989, 0.907], ["O", 0.6219, 0.288, 0.788], ["N", 0.4546, 0.7885, 0.6446], ["O", 0.1518, 0.6013, 0.6046], ["Sr", 0.4204, 0.7049, 0.7076], ["Sr", 0.7855, 0.5651, 0.6863], ["O", 0.5109, 0.2732, 0.4878], ["Al", 0.9197, 0.3839, 0.9279], ["Sr", 0.7371, 0.9625, 0.4417], ["Sr", 0.43, 0.2481, 0.8209], ["Sr", 0.2988, 0.2397, 0.4957], ["Sr", 0.5711, 0.4036, 0.739], ["Sr", 0.9833, 0.4328, 0.5926], ["Sr", 0.0616, 0.4257, 0.8291], ["Al", 0.3858, 0.8908, 0.453], ["O", 0.867, 0.0043, 0.895], ["Sr", 0.2017, 0.3391, 0.9304], ["O", 0.5121, 0.2299, 0.9475], ["N", 0.9828, 0.2328, 0.9413], ["O", 0.0444, 0.7021, 0.8352], ["O", 0.7372, 0.774, 0.6429], ["Sr", 0.5176, 0.4778, 0.4959], ["O", 0.5126, 0.3952, 0.6264], ["Sr", 0.0184, 0.9976, 0.9464]]}, "structure_after_r2scan": {"lattice_angstrom": [[11.336, 0.0, 0.0], [0.0, 11.336, 0.0], [0.0, 0.0, 37.506]], "sites_fractional": [["Ga", 0.9417, 0.9541, 0.3731], ["Ga", 0.2895, 0.2959, 0.3805], ["Ga", 0.0419, 0.5327, 0.3699], ["Ga", 0.2267, 0.7314, 0.3825], ["Ga", 0.5546, 0.0146, 0.3847], ["Ga", 0.7371, 0.2451, 0.3812], ["Ga", 0.4444, 0.4549, 0.3873], ["Ga", 0.7943, 0.7851, 0.3778], ["As", 0.1297, 0.3674, 0.34], ["As", 0.3837, 0.1216, 0.346], ["As", 0.121, 0.8732, 0.341], ["As", 0.3704, 0.6215, 0.3428], ["As", 0.6162, 0.3807, 0.3441], ["As", 0.8725, 0.1304, 0.3406], ["As", 0.6316, 0.8731, 0.3396], ["As", 0.8748, 0.6225, 0.3395], ["Ga", 0.9992, 0.2472, 0.3022], ["Ga", 0.2538, 0.0028, 0.3051], ["Ga", 0.0003, 0.7491, 0.3019], ["Ga", 0.2516, 0.5012, 0.3025], ["Ga", 0.5006, 0.2494, 0.3051], ["Ga", 0.7509, 0.0032, 0.3023], ["Ga", 0.4963, 0.747, 0.3038], ["Ga", 0.744, 0.4951, 0.3036], ["As", 0.125, 0.125, 0.2645], ["As", 0.375, 0.375, 0.2645], ["As", 0.125, 0.625, 0.2645], ["As", 0.375, 0.875, 0.2645], ["As", 0.625, 0.125, 0.2645], ["As", 0.875, 0.375, 0.2645], ["As", 0.625, 0.625, 0.2645], ["As", 0.875, 0.875, 0.2645], ["Ga", 0.0, 0.0, 0.2267], ["Ga", 0.25, 0.25, 0.2267], ["Ga", 0.0, 0.5, 0.2267], ["Ga", 0.25, 0.75, 0.2267], ["Ga", 0.5, 0.0, 0.2267], ["Ga", 0.75, 0.25, 0.2267], ["Ga", 0.5, 0.5, 0.2267], ["Ga", 0.75, 0.75, 0.2267], ["As", 0.125, 0.375, 0.1889], ["As", 0.375, 0.125, 0.1889], ["As", 0.125, 0.875, 0.1889], ["As", 0.375, 0.625, 0.1889], ["As", 0.625, 0.375, 0.1889], ["As", 0.875, 0.125, 0.1889], ["As", 0.625, 0.875, 0.1889], ["As", 0.875, 0.625, 0.1889], ["Ga", 0.0, 0.25, 0.1511], ["Ga", 0.25, 0.0, 0.1511], ["Ga", 0.0, 0.75, 0.1511], ["Ga", 0.25, 0.5, 0.1511], ["Ga", 0.5, 0.25, 0.1511], ["Ga", 0.75, 0.0, 0.1511], ["Ga", 0.5, 0.75, 0.1511], ["Ga", 0.75, 0.5, 0.1511], ["As", 0.125, 0.125, 0.1133], ["As", 0.375, 0.375, 0.1133], ["As", 0.125, 0.625, 0.1133], ["As", 0.375, 0.875, 0.1133], ["As", 0.625, 0.125, 0.1133], ["As", 0.875, 0.375, 0.1133], ["As", 0.625, 0.625, 0.1133], ["As", 0.875, 0.875, 0.1133], ["Ga", 0.9985, 0.0041, 0.0756], ["Ga", 0.2483, 0.2485, 0.0747], ["Ga", 0.0053, 0.4973, 0.0762], ["Ga", 0.2484, 0.7536, 0.0765], ["Ga", 0.4997, 0.9977, 0.0736], ["Ga", 0.7452, 0.2522, 0.0749], ["Ga", 0.5049, 0.4962, 0.0755], ["Ga", 0.7488, 0.7495, 0.0756], ["As", 0.11, 0.3634, 0.0349], ["As", 0.3815, 0.1375, 0.0334], ["As", 0.1203, 0.8763, 0.0366], ["As", 0.3818, 0.6328, 0.039], ["As", 0.6252, 0.3753, 0.0332], ["As", 0.873, 0.1312, 0.0367], ["As", 0.614, 0.8546, 0.0349], ["As", 0.8893, 0.6322, 0.0398], ["Ga", 0.9584, 0.2658, 0.9906], ["Ga", 0.243, 0.0106, 0.0009], ["Ga", 0.973, 0.7694, 0.9961], ["Ga", 0.2755, 0.4721, 0.0136], ["Ga", 0.4695, 0.2973, 0.9898], ["Ga", 0.7584, 0.9809, 0.0062], ["Ga", 0.543, 0.6819, 0.9907], ["Ga", 0.7736, 0.5036, 0.0041], ["N", 0.4346, 0.022, 0.8132], ["Sr", 0.6656, 0.2521, 0.6545], ["N", 0.6086, 0.0235, 0.6224], ["Sr", 0.9447, 0.4559, 0.4976], ["N", 0.0115, 0.5522, 0.6762], ["O", 0.9918, 0.1942, 0.5748], ["O", 0.1432, 0.227, 0.8036], ["O", 0.3844, 0.0587, 0.5527], ["O", 0.6913, 0.6144, 0.9772], ["N", 0.5679, 0.2207, 0.8694], ["Al", 0.2749, 0.0036, 0.5219], ["O", 0.9712, 0.0287, 0.7938], ["Al", 0.4627, 0.2807, 0.901], ["O", 0.2268, 0.2317, 0.423], ["Sr", 0.984, 0.1652, 0.8703], ["O", 0.9774, 0.4695, 0.7727], ["N", 0.5146, 0.9434, 0.4293], ["O", 0.9692, 0.759, 0.4951], ["Sr", 0.9363, 0.8826, 0.8449], ["O", 0.6827, 0.029, 0.9662], ["Sr", 0.1636, 0.7869, 0.7887], ["Sr", 0.3314, 0.2904, 0.6741], ["Sr", 0.8841, 0.2718, 0.7637], ["Sr", 0.7197, 0.8656, 0.9284], ["Sr", 0.4703, 0.1694, 0.4408], ["Al", 0.2418, 0.4662, 0.5433], ["Sr", 0.0389, 0.0161, 0.6196], ["Sr", 0.0915, 0.7364, 0.6974], ["O", 0.1524, 0.1031, 0.5293], ["Sr", 0.7812, 0.6951, 0.5122], ["Sr", 0.1474, 0.4714, 0.7317], ["O", 0.075, 0.2334, 0.7274], ["N", 0.2878, 0.8042, 0.4236], ["O", 0.2785, 0.5192, 0.6715], ["O", 0.9754, 0.8765, 0.5747], ["N", 0.9449, 0.2282, 0.4922], ["Sr", 0.7265, 0.2392, 0.4966], ["O", 0.732, 0.4966, 0.489], ["O", 0.5501, 0.9489, 0.9009], ["Sr", 0.6259, 0.0179, 0.8453], ["N", 0.2141, 0.0402, 0.7639], ["N", 0.3155, 0.0206, 0.4751], ["N", 0.2854, 0.5985, 0.5207], ["N", 0.6107, 0.9422, 0.5999], ["Sr", 0.527, 0.7356, 0.407], ["O", 0.992, 0.9933, 0.4209], ["Sr", 0.5485, 0.938, 0.5272], ["Al", 0.3817, 0.5253, 0.9391], ["Sr", 0.2556, 0.7502, 0.9637], ["N", 0.6543, 0.1312, 0.4062], ["O", 0.5973, 0.6046, 0.736], ["Sr", 0.4284, 0.9986, 0.6781], ["Sr", 0.639, 0.5299, 0.9213], ["O", 0.8891, 0.2839, 0.8301], ["Sr", 0.9529, 0.2984, 0.6715], ["N", 0.4631, 0.6636, 0.9487], ["O", 0.2363, 0.5625, 0.9283], ["O", 0.3485, 0.3951, 0.5679], ["Sr", 0.6164, 0.093, 0.7477], ["O", 0.1302, 0.0064, 0.8475], ["Sr", 0.3332, 0.0205, 0.8747], ["Sr", 0.5801, 0.7748, 0.7753], ["Sr", 0.2109, 0.0119, 0.4115], ["Sr", 0.9253, 0.7132, 0.6157], ["N", 0.255, 0.0732, 0.6402], ["N", 0.1213, 0.37, 0.5328], ["O", 0.8847, 0.5786, 0.557], ["Sr", 0.7005, 0.3522, 0.84], ["O", 0.813, 0.4117, 0.6318], ["Sr", 0.2161, 0.2221, 0.5913], ["Al", 0.369, 0.7352, 0.5286], ["Al", 0.3681, 0.9855, 0.7707], ["O", 0.0397, 0.751, 0.9515], ["Sr", 0.3366, 0.9079, 0.5998], ["Al", 0.042, 0.2242, 0.5306], ["N", 0.2488, 0.976, 0.9538], ["O", 0.5178, 0.1905, 0.6982], ["O", 0.7439, 0.9984, 0.5094], ["Sr", 0.065, 0.6266, 0.8994], ["Sr", 0.7113, 0.175, 0.9214], ["N", 0.3566, 0.4092, 0.9758], ["Sr", 0.995, 0.7698, 0.4337], ["Sr", 0.9896, 0.214, 0.4276], ["N", 0.1209, 0.6127, 0.4042], ["O", 0.318, 0.2295, 0.8907], ["O", 0.7643, 0.344, 0.7099], ["O", 0.1329, 0.3542, 0.637], ["Sr", 0.9636, 0.9687, 0.5153], ["O", 0.8679, 0.8852, 0.982], ["O", 0.2265, 0.6664, 0.7447], ["O", 0.8565, 0.1141, 0.6455], ["O", 0.9832, 0.825, 0.7522], ["Sr", 0.6901, 0.4669, 0.5871], ["Sr", 0.4914, 0.2435, 0.5655], ["Al", 0.5795, 0.7842, 0.6222], ["O", 0.4575, 0.4389, 0.9068], ["O", 0.2611, 0.853, 0.5385], ["Sr", 0.3849, 0.5569, 0.6141], ["Al", 0.1391, 0.5089, 0.648], ["Sr", 0.7877, 0.9388, 0.6732], ["Sr", 0.2807, 0.6064, 0.4521], ["O", 0.4385, 0.7826, 0.4879], ["Al", 0.8725, 0.9315, 0.769], ["N", 0.7684, 0.8587, 0.7994], ["Sr", 0.4759, 0.0196, 0.9554], ["Al", 0.1192, 0.069, 0.8042], ["Al", 0.196, 0.21, 0.7572], ["O", 0.8292, 0.3349, 0.4123], ["Sr", 0.7956, 0.1083, 0.5809], ["O", 0.8767, 0.4123, 0.9747], ["O", 0.6956, 0.2759, 0.5594], ["Sr", 0.7219, 0.5132, 0.4229], ["Sr", 0.8883, 0.6549, 0.782], ["Sr", 0.0514, 0.0218, 0.7148], ["O", 0.8234, 0.0204, 0.733], ["N", 0.7587, 0.739, 0.4249], ["N", 0.4889, 0.5222, 0.4305], ["O", 0.483, 0.7454, 0.5617], ["Sr", 0.0896, 0.71, 0.5463], ["O", 0.3085, 0.3102, 0.7476], ["O", 0.0218, 0.4231, 0.8986], ["O", 0.9806, 0.8739, 0.664], ["N", 0.4552, 0.9056, 0.7382], ["O", 0.7758, 0.3788, 0.9062], ["O", 0.6138, 0.2706, 0.7855], ["N", 0.4435, 0.7768, 0.6451], ["O", 0.1424, 0.5826, 0.6046], ["Sr", 0.4107, 0.6845, 0.7064], ["Sr", 0.7867, 0.5397, 0.683], ["O", 0.4909, 0.2761, 0.4962], ["Al", 0.9115, 0.3694, 0.9276], ["Sr", 0.7384, 0.9604, 0.4434], ["Sr", 0.4189, 0.2395, 0.8152], ["Sr", 0.2652, 0.2405, 0.4876], ["Sr", 0.5679, 0.3853, 0.7349], ["Sr", 0.9828, 0.4159, 0.5899], ["Sr", 0.0487, 0.4178, 0.8278], ["Al", 0.3855, 0.8884, 0.4552], ["O", 0.8587, 0.9967, 0.8946], ["Sr", 0.1928, 0.3319, 0.9316], ["O", 0.512, 0.2311, 0.9463], ["N", 0.9777, 0.2226, 0.9424], ["O", 0.0284, 0.6845, 0.8349], ["O", 0.7185, 0.7344, 0.6342], ["Sr", 0.5175, 0.484, 0.4944], ["O", 0.5226, 0.3878, 0.6264], ["Sr", 0.0126, 0.9915, 0.9448]]}, "definitions": "The barrier for holes is the channel's valence edge less the insulator's, and that for electrons is the insulator's conduction edge less the channel's. By our own rule, the glass's valence edge passes over one filled level for every 20 anions, which in oxides usually puts it 0.2 to 0.7 eV under the highest, and with nitrogen can put it further. Its conduction edge passes over up to as many empty levels that are spread over fewer than ten atoms.", "notes_on_the_results": {"why_null": "Most of this design's stacks have no gap, so charge can cross their interfaces and pin the line-up. The mean barriers are left null, as are those of each stack with no gap."}, "run_times": ["r²SCAN and HSE06 on the channel's crystal in our DFT code (8 atoms): 46 s on 16 vCPUs (Intel Xeon).", "melt, quench and vibrations of the glass with PET-MAD, 6 runs (108 atoms): 1,659 to 2,059 s each on 4 vCPUs (AMD EPYC).", "r²SCAN relaxation of the glass in our DFT code, 5 runs (108 atoms): 147 to 1,600 s each on 16 vCPUs (AMD EPYC, Intel Xeon).", "levels of the glass in our DFT code, once with HSE06 and twice with dielectric-dependent PBE0, 5 runs (108 atoms): 513 to 756 s each on 16 vCPUs (Intel Xeon).", "r²SCAN relaxation of the glass in our DFT code, with no result: 1,129 s on 16 vCPUs (Intel Xeon).", "melt and quench of the insulator on the channel with PET-MAD, 10 runs (235 atoms): 746 to 1,341 s each on 16 vCPUs (AMD EPYC, Intel Xeon).", "r²SCAN relaxation of the stack in our DFT code, 10 runs (235 atoms): 489 to 1,813 s each on 16 vCPUs (AMD EPYC, Intel Xeon)."]}